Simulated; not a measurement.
{"conductor": "Ru (hcp)", "boundary": "Σ7 (0001) twist boundary", "disorientation_deg": 21.8, "guest": "Cu", "series": ["The resistance that guests add to the Σ7 (0001) twist boundary of Ru (hcp)", "The resistance that Cu adds to conductors' grain boundaries"], "method": "Landauer transmission at zero bias between two semi-infinite perfect crystals, from plane-wave PAW DFT in our DFT code, in r²SCAN, PBEsol and LAK (the meta-GGA of Lebeda, Aschebrock and Kümmel), all on one structure. The junction's potential comes from a slab of 161 atoms, with about 15 Å or more of each crystal, k-points that span 38 Å or more, a Gaussian smearing of 0.1 eV and no search for lower electronic states. Each crystal's potential comes from a bulk run of its own. The plane waves fade out smoothly around 450 eV in r²SCAN, 360 eV in PBEsol and 570 eV in LAK. The conductance per area, G, is averaged over the electrons' energies at 300 K, with the atoms at rest, and is summed over 670 inequivalent k-points in r²SCAN, which the program refined. With G₁ and G₂ the perfect crystals' ballistic conductances, the specific resistance is 1/G − (1/G₁ + 1/G₂)/2, a formula that takes the arriving electrons' directions to be randomised. 1 fΩ m² is 10⁻¹⁵ Ω m². Those sizes and methods are of the cell with 2.26 guests per nm². The clean boundary has the same cutoffs, in its own repeat.", "structure_found_by": "The clean boundary is flat, ordered and at 0 K. 5,149 trials on interatomic potentials, ranked by the learned potential PET-MAD, proposed its forms. r²SCAN relaxed the best in a periodic bicrystal, whose boundaries are about 13 Å apart, and this is the lowest that ended soundly, or the simplest that ties with it. It was then set between two perfect crystals at r²SCAN's lattice, which were held at the offset of that bicrystal's grains, and r²SCAN relaxed the 17 Å between them again, in a slab with about 7 Å or more of each. At 0.75 guests per nm², a learned potential proposed the guest's sites, r²SCAN relaxed 6 of them, and the lowest sound one was taken. Each denser cell starts from that site in a smaller repeat, with no new search, so it needn't be the lowest form at its coverage, and whether it would form wasn't calculated. Every cell was relaxed as a bicrystal with guests at one of its two boundaries, whose grains could part and slide, and then between perfect crystals as the clean one was. The guests are an ordered array, and not a random one. The dilute guest had no moment over 0.1 μB, so no cell has spin.", "tests": "On 15 ordered grain boundaries in 11 conductors, 25 Å of each crystal in the slab changed the resistance by at most 0.5%. Relaxing a region about 10 Å thicker around each of those boundaries changed its resistance by at most 2%. As a second code, SIESTA with TBtrans repeated 200 of our smaller ordered boundaries in PBEsol, on the same structures and by the same formula. Of those, 95 had a guest, and 183 were drawn at random. It gave no result on 2 more. Our DFT code's whole resistance differed from SIESTA's by a median 1.3%, and by at most 20%. In seven null tests, in which the guest was the host's own atom in a shaken supercell, the resistance came within 1.5% of the clean boundary's, and our margin for a real change is twice that. Without the refined run, what the guests add in the main method moved by a median 0.2% of the clean boundary's resistance, and by at most 3%, in 51 cells of 19 cases. A null test at copper's coherent twin was then 3.6% off, so without that run the margin is 7% at a boundary that reflects under a tenth.", "lab_check": "We found no usable measurement of what a known amount of an impurity adds to a boundary's resistance. On elemental metals' clean boundaries this method missed its lab check, as in earlier studies, since real polycrystals resisted up to several times as much.", "the_dilute_site": {"about": "In r²SCAN, PBEsol and RPBE, on r²SCAN's structures, scaled to each method's lattice, at a fixed length and at 0 K. A negative energy favours the boundary over the guest's lowest site in the bulk. In 20 tests, twice the area moved such an energy by about 0.04 eV on average (3 to 6% of the mean size), and by 0.2 eV at most. The lab check above isn't of these energies.", "sort": "in place of Ru", "distance_from_the_boundary's_plane_A": 1.19}, "by_coverage": [{"guests_per_nm2": 0.75, "guests'_spacing_along_their_rows_and_between_those_A": [12.4, 10.8], "doubts": ["Some of these results are doubtful; see the notes after them."], "results": {"r²SCAN": {"specific_resistance_fOhm_m2": 0.634, "conductance_per_fOhm_m2": 0.8148, "perfect_crystal's_ballistic_conductance_per_fOhm_m2": 1.69, "percent_of_channels_reflected": 51.7, "percent_that_must_reflect_for_want_of_a_channel_at_the_same_wavevector_of_this_cell": 2.0, "program's_estimate_of_the_k_sum's_error_in_the_conductance_percent": 0.7}, "PBEsol": {"specific_resistance_fOhm_m2": 0.632, "conductance_per_fOhm_m2": 0.8139, "perfect_crystal's_ballistic_conductance_per_fOhm_m2": 1.68, "percent_of_channels_reflected": 51.4, "percent_that_must_reflect_for_want_of_a_channel_at_the_same_wavevector_of_this_cell": 2.0, "program's_estimate_of_the_k_sum's_error_in_the_conductance_percent": 0.8}, "LAK": {"specific_resistance_fOhm_m2": 0.64, "conductance_per_fOhm_m2": 0.8125, "perfect_crystal's_ballistic_conductance_per_fOhm_m2": 1.69, "percent_of_channels_reflected": 52.0, "percent_that_must_reflect_for_want_of_a_channel_at_the_same_wavevector_of_this_cell": 3.0, "program's_estimate_of_the_k_sum's_error_in_the_conductance_percent": 0.7}}, "clean_boundary's_specific_resistance_fOhm_m2": {"r²SCAN": 0.627, "PBEsol": 0.625, "LAK": 0.633}, "added_resistance_fOhm_m2": {"r²SCAN": 0.007, "PBEsol": 0.007, "LAK": 0.007}, "added_as_percent_of_the_clean": {"r²SCAN": 1, "PBEsol": 1, "LAK": 1}, "agreement": "The change is within our margin of 3% in every method.", "in_r²SCAN": {"guest's_neighbours_within_1.25_times_its_shortest_bonds_A": {"Ru": [2.46, 2.57, 2.59, 2.63, 2.67, 2.72, 2.73, 2.73, 2.75, 2.77]}, "widening_over_the_clean_boundary_A": 0.0, "grains'_slide_from_the_start_A": 0.07, "largest_change_in_a_distance_under_3.5_A_from_the_start_A": 0.05, "guest's_Bader_charge_e": 0.05}, "notes_on_the_results": {"doubts": ["In r²SCAN and PBEsol and LAK this cell or the clean one lacks the second, refined self-consistent run, so their difference is less sure."]}}, {"guests_per_nm2": 2.26, "guests'_spacing_along_their_rows_and_between_those_A": [7.2, 6.2], "doubts": ["Some of these results are doubtful; see the notes after them."], "results": {"r²SCAN": {"specific_resistance_fOhm_m2": 0.675, "conductance_per_fOhm_m2": 0.7886, "perfect_crystal's_ballistic_conductance_per_fOhm_m2": 1.69, "percent_of_channels_reflected": 53.2, "percent_that_must_reflect_for_want_of_a_channel_at_the_same_wavevector_of_this_cell": 4.0, "program's_estimate_of_the_k_sum's_error_in_the_conductance_percent": 0.6}, "PBEsol": {"specific_resistance_fOhm_m2": 0.675, "conductance_per_fOhm_m2": 0.7866, "perfect_crystal's_ballistic_conductance_per_fOhm_m2": 1.68, "percent_of_channels_reflected": 53.1, "percent_that_must_reflect_for_want_of_a_channel_at_the_same_wavevector_of_this_cell": 4.0, "program's_estimate_of_the_k_sum's_error_in_the_conductance_percent": 0.7}, "LAK": {"specific_resistance_fOhm_m2": 0.68, "conductance_per_fOhm_m2": 0.7872, "perfect_crystal's_ballistic_conductance_per_fOhm_m2": 1.69, "percent_of_channels_reflected": 53.5, "percent_that_must_reflect_for_want_of_a_channel_at_the_same_wavevector_of_this_cell": 4.0, "program's_estimate_of_the_k_sum's_error_in_the_conductance_percent": 0.6}}, "clean_boundary's_specific_resistance_fOhm_m2": {"r²SCAN": 0.627, "PBEsol": 0.625, "LAK": 0.633}, "added_resistance_fOhm_m2": {"r²SCAN": 0.048, "PBEsol": 0.05, "LAK": 0.047}, "added_as_percent_of_the_clean": {"r²SCAN": 8, "PBEsol": 8, "LAK": 7}, "agreement": "All 3 methods with a value have it raise the resistance, by 7% to 8%.", "in_r²SCAN": {"guest's_neighbours_within_1.25_times_its_shortest_bonds_A": {"Ru": [2.46, 2.57, 2.6, 2.61, 2.71, 2.74, 2.74, 2.76, 2.76, 2.78]}, "widening_over_the_clean_boundary_A": 0.0, "grains'_slide_from_the_start_A": 0.58, "largest_change_in_a_distance_under_3.5_A_from_the_start_A": 0.61, "guest's_Bader_charge_e": 0.05}, "notes_on_the_results": {"doubts": ["From its start at the searched site the grains slid by 0.6 Å, and neighbours' distances changed by up to 0.6 Å. So the boundary has changed its form, and the added resistance includes that.", "In r²SCAN and PBEsol and LAK this cell or the clean one lacks the second, refined self-consistent run, so their difference is less sure."]}}], "the_boundary": {"about": "In r²SCAN, for the clean boundary in the periodic bicrystal. A bond joins atoms within 3.24 Å. An atom is disturbed if its neighbours lie, as a root mean square, over a tenth of the shortest bond from their places in either grain.", "lattice_constants_A": [2.704, 2.704, 4.262], "energy_J_m2": 1.159, "excess_volume_A3_per_A2": 0.14, "repeat's_area_A2": 44.3, "the_boundary's_plane_is": "no mirror or glide plane", "disturbed_atoms_per_nm2": 31.6, "net_bonds_missing_per_nm2": 6.8, "shortest_distances_A": {"bicrystal": {"Ru–Ru": 2.48}, "bulk": {"Ru–Ru": 2.64}}}, "structure_at_2.26_guests_per_nm2": {"guest's_place_among_the_atoms_between_counted_from_0": 21, "repeat_in_the_plane_A": [[6.1959, -3.5772, 0.0], [6.1959, 3.5772, 0.0]], "lower_crystal": {"fills_the_heights_below_A": 4.335, "vectors_A": [[2.6554, -0.511, 0.0], [-0.8851, 2.5551, 0.0], [0.0, 0.0, 4.2623]], "atoms_A": [["Ru", -3.439, 4.89, 5.4], ["Ru", -2.259, 3.868, 7.531]]}, "atoms_between_A": [["Ru", 2.759, 1.317, 5.419], ["Ru", 8.066, 0.296, 5.412], ["Ru", 7.183, 2.848, 5.402], ["Ru", 6.3, -1.751, 5.412], ["Ru", 5.413, 0.805, 5.401], ["Ru", 10.725, -0.219, 5.411], ["Ru", 3.641, -1.239, 5.404], ["Ru", 4.825, -2.259, 7.541], ["Ru", 9.244, -0.72, 7.547], ["Ru", 7.484, -2.775, 7.55], ["Ru", 6.589, -0.221, 7.548], ["Ru", 5.706, 2.338, 7.551], ["Ru", 8.369, 1.83, 7.555], ["Ru", 3.935, 0.296, 7.552], ["Ru", 5.417, 0.799, 9.642], ["Ru", 6.311, -1.754, 9.644], ["Ru", 8.04, 0.311, 9.649], ["Ru", 10.722, -0.217, 9.657], ["Ru", 7.182, 2.844, 9.654], ["Ru", 3.649, -1.234, 9.676], ["Ru", 2.763, 1.333, 9.682], ["Cu", 5.689, 2.291, 11.72], ["Ru", 4.836, -2.241, 11.732], ["Ru", 9.21, -0.682, 11.742], ["Ru", 7.519, -2.775, 11.771], ["Ru", 3.858, 0.253, 11.795], ["Ru", 6.596, -0.257, 11.802], ["Ru", 8.418, 1.858, 11.815], ["Ru", 2.368, -0.288, 14.038], ["Ru", 7.656, 0.669, 14.051], ["Ru", 6.765, -1.795, 14.051], ["Ru", 5.091, 0.194, 14.062], ["Ru", 9.459, -1.371, 14.1], ["Ru", 4.096, -2.375, 14.105], ["Ru", 5.926, 2.791, 14.113], ["Ru", 6.214, 1.227, 16.158], ["Ru", 10.627, -0.315, 16.157], ["Ru", 7.975, -0.83, 16.164], ["Ru", 5.306, -1.328, 16.166], ["Ru", 0.903, 0.207, 16.179], ["Ru", 3.548, 0.695, 16.198], ["Ru", 8.847, 1.745, 16.2], ["Ru", 7.677, 0.71, 18.292], ["Ru", 2.366, -0.307, 18.302], ["Ru", 4.133, -2.354, 18.302], ["Ru", 5.03, 0.206, 18.296], ["Ru", 6.789, -1.84, 18.291], ["Ru", 9.451, -1.335, 18.303], ["Ru", 5.911, 2.761, 18.306], ["Ru", 10.628, -0.306, 20.427], ["Ru", 8.857, 1.736, 20.443], ["Ru", 0.892, 0.206, 20.439], ["Ru", 5.318, -1.328, 20.436], ["Ru", 3.546, 0.714, 20.441], ["Ru", 7.971, -0.818, 20.436], ["Ru", 6.203, 1.225, 20.436]], "upper_crystal": {"fills_the_heights_above_A": 21.503, "vectors_A": [[2.6554, 0.511, 0.0], [-1.7702, 2.0441, 0.0], [0.0, 0.0, 4.2623]], "atoms_A": [["Ru", -1.764, 6.85, 16.175], ["Ru", -0.289, 6.339, 18.306]]}}, "run_times": ["r²SCAN relaxation between two leads, in our DFT code (105 atoms): 12 s on one H200.", "r²SCAN relaxation of a bicrystal and its third vector, in our DFT code, 4 runs (84 to 252 atoms): 40 to 937 s each on 32 vCPUs (AMD EPYC, AMD EPYC 9755, Intel Xeon).", "r²SCAN relaxation between two leads, in our DFT code (315 atoms): 4,094 s on 32 vCPUs (Intel Xeon).", "r²SCAN transmission in our DFT code, 2 runs (161 to 483 atoms): 102 to 1,000 s each on one H100.", "PBEsol transmission in our DFT code (483 atoms): 916 s on one H100.", "LAK transmission in our DFT code, 2 runs (161 to 483 atoms): 118 to 2,858 s each on one H100.", "PBEsol transmission in our DFT code, 2 runs (161 atoms): 869 to 5,780 s each on 32 vCPUs (AMD EPYC, Intel Xeon).", "r²SCAN relaxation between two leads, in our DFT code (105 atoms): 18 s on one H100.", "r²SCAN transmission in our DFT code (161 atoms): 7,673 s on 32 vCPUs (Intel Xeon).", "LAK transmission in our DFT code (161 atoms): 4,720 s on 32 vCPUs (AMD EPYC)."]}